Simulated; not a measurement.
{"formula": "FrCuAmS3", "space_group": "Cmcm", "property": "orbital make-up of the electronic states", "method": {"name": "r²SCAN+rVV10, with Löwdin's projections of the states", "program": "our DFT code", "known_error": "In our tests on 61 crystals, our DFT code and VASP agreed within 0.05 eV on a centre and 1 point on a share nine times in ten, but another choice of orbitals often changes a share by 10 to 60% of itself, and typically moves a centre by 0.1 eV, or by 0.3 for an early metal's d and 0.7 for a metal's p."}, "notes": ["Our DFT code projects the states on free atoms' orbitals, made orthogonal by Löwdin's method, and our own script averages over energy, so counts and shares are approximate.", "A shell's centre is the mean energy of the middle 80% of its filled states, over all its element's atoms, and its marks are the means around their 10% and 90% points. Its count includes its share of the bonds, so a formally empty shell has one too.", "Energies are from the Fermi level, and states are counted down to −12 eV, or −17 for Am 6d and S 3p. A shell may have gaps between its marks, so its centre is a mean and needn't be a level. Weight in a distant band can pull a mark far out, and the centre too.", "In reality the 5f states of Am are much changed by spin–orbit coupling and by correlation, which are left out, so their figures are only a rough guide.", "Densities of states are of both spins, and are converged to about 5%, except beside narrow peaks and in dips. Those at the Fermi level are averaged over about 0.1 eV, so beside a steep edge they take in its tail.", "The empty d shell of Fr isn't projected on, though those of Ca, Sr and Ba are. So the other atoms' figures take in part of that weight, and can read up to about a fifth higher than they would beside one of those three.", "The rest of the states lies in shells that aren't named, such as most elements' outer s, or in no orbital, as between the atoms. Most metals' empty p shells aren't projected on, so their neighbours' counts and shares take in part of that weight.", "The d shell of Am is wide enough to take in part of the neighbours' states, so its weight in the filled states and at the Fermi level can be too high.", "The remaining notes are on the crystal's structure and ground state.", "Nearly all the compounds of Am and Fr from which the hull is built are copies of like elements' compounds, so a missing competing phase is likelier than usual.", "A partly filled 5f shell has several states in r²SCAN, and a calculation can end in one that is up to 0.1 eV per atom above the lowest, with another gap and another ranking of the magnetic orders. In our tests against measurement, r²SCAN bound trivalent americium too weakly, by about 0.8 eV for each Am atom, and tetravalent by 0.4. So it can make americium divalent where it really isn't.", "The ground state's moments on americium are the spins alone, without the orbital moments that spin–orbit coupling brings. In trivalent americium, the usual kind, the orbital moment cancels the spin, so americium may really have no moment.", "r²SCAN puts the filled 5f levels of americium too high and the empty ones too low, which can close a gap.", "r²SCAN+rVV10 can give a metal moments that are too large, or that the real one lacks, and can choose the wrong order."], "caution": "The crystal's structure or ground state is in some doubt; see the notes after the results.", "structure": {"cell": {"a": 3.993, "b": 15.435, "c": 10.372}, "sites": [["Fr", "4c", 0, 0.2624, 0.25], ["Cu", "4c", 0, 0.539, 0.25], ["Am", "4a", 0, 0, 0], ["S", "4c", 0, 0.9533, 0.25], ["S", "8f", 0, 0.3872, 0.5609]], "relaxed_in": "r²SCAN+rVV10", "starting_structure": "a guess, made by putting other elements into another crystal's structure, with its cell estimated from like compounds, by learned potentials and a fit to DFT's volumes"}, "values": {"filled_shells": {"Cu 3d": {"electrons_per_atom": 9.6, "centre_eV": -2.38, "lower_mark_eV": -3.7, "upper_mark_eV": -0.9}, "Am 6d": {"electrons_per_atom": 2.3, "centre_eV": null, "lower_mark_eV": null, "upper_mark_eV": -1.4}, "Am 5f": {"electrons_per_atom": 6.3, "centre_eV": -1.08, "lower_mark_eV": -2.1, "upper_mark_eV": -0.5}, "S 3p": {"electrons_per_atom": 4.7, "centre_eV": -2.69, "lower_mark_eV": -4.3, "upper_mark_eV": -0.9}}, "states_at_the_fermi_level_per_eV_per_atom": 0.41, "mean_states_per_eV_per_atom_in_ranges_from_the_fermi_level": {"−1.5 to 0 eV": 1.21, "−0.3 to 0 eV": 0.33, "0 to 0.3 eV": 0.51, "0 to 1.5 eV": 0.22}, "shares_at_the_fermi_level_percent": {"Am 5f": 46, "S 3p": 35, "Cu 3d": 13, "Am 6d": 3, "the rest": 3}, "states_at_the_fermi_level_per_eV_per_atom_of_its_element": {"Cu 3d": 0.31, "Am 6d": 0.077, "Am 5f": 1.13, "S 3p": 0.29}}, "ground_state": {"method": "r²SCAN+rVV10", "program": "our DFT code", "energy_above_hull_meV_per_atom": 0, "magnetic_order": "antiferromagnetic", "kind_of_order_is_decided_in_this_method": false}, "notes_on_the_results": {"notes": ["Part of Am 6d lies far down, among the s bands, which pull its lower mark down to −12.6 eV, and can pull its centre too, which comes out at −5.01 eV, so neither is given as a value.", "Within 1.5 eV of the Fermi level the density of states, per eV and atom and averaged over about 0.1 eV, is highest (2.48) at −0.85 eV. It stays above half of that from −1.83 to −0.63 eV, which reaches beyond those 1.5 eV. Within 1.5 eV of the Fermi level it is lowest (0.000) at the upper end of that range.", "The remaining notes are on the crystal's structure and ground state.", "The magnetic order is undecided, since the lowest states are too close to rank with confidence."]}, "run_times": {"this_property": ["Our DFT code, r²SCAN+rVV10 single point with density of states (24 atoms, 108 k-points, 595-point k-mesh for the density of states, spin-polarised): 4.0 min on 16 vCPUs (Intel Xeon)."]}}